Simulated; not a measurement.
{"formula": "Ta6MnRu5", "space_group": "Immm", "property": "orbital make-up of the electronic states", "method": {"name": "r²SCAN, with Löwdin's projections of the states", "program": "our DFT code", "known_error": "In our tests on 61 crystals, our DFT code and VASP agreed within 0.05 eV on a centre and 1 point on a share nine times in ten, but another choice of orbitals often changes a share by 10 to 60% of itself, and typically moves a centre by 0.1 eV, or by 0.3 for an early metal's d and 0.7 for a metal's p."}, "notes": ["Our DFT code projects the states on free atoms' orbitals, made orthogonal by Löwdin's method, and our own script averages over energy, so counts and shares are approximate.", "A shell's centre is the mean energy of the middle 80% of its filled states, over all its element's atoms, and its marks are the means around their 10% and 90% points. Its count includes its share of the bonds, so a formally empty shell has one too.", "Energies are from the Fermi level, and states are counted down to −12 eV, or −17 for Ta 5d. A shell may have gaps between its marks, so its centre is a mean and needn't be a level. Weight in a distant band can pull a mark far out, and the centre too.", "Densities of states are of both spins, and are converged to about 5%, except beside narrow peaks and in dips. Those at the Fermi level are averaged over about 0.1 eV, so beside a steep edge they take in its tail.", "The rest of the states lies in shells that aren't named, such as most elements' outer s, or in no orbital, as between the atoms. Most metals' empty p shells aren't projected on, so their neighbours' counts and shares take in part of that weight.", "These states are calculated without spin–orbit coupling, which would split Ta 5d.", "The remaining notes are on the crystal's structure and ground state.", "r²SCAN can give a metal moments that are too large, or that the real one lacks, and can choose the wrong order."], "values": {"filled_shells": {"Ta 5d": {"electrons_per_atom": 3.8, "centre_eV": -3.46, "lower_mark_eV": -5.6, "upper_mark_eV": -0.9}, "Mn 3d": {"electrons_per_atom": 5.9, "centre_eV": -2.05, "lower_mark_eV": -4.1, "upper_mark_eV": -0.5}, "Ru 4d": {"electrons_per_atom": 7.3, "centre_eV": -3.66, "lower_mark_eV": -5.5, "upper_mark_eV": -1.7}}, "states_at_the_fermi_level_per_eV_per_atom": 0.66, "mean_states_per_eV_per_atom_in_ranges_from_the_fermi_level": {"−1.5 to 0 eV": 0.51, "−0.3 to 0 eV": 0.67, "0 to 0.3 eV": 0.94, "0 to 1.5 eV": 1.29}, "shares_at_the_fermi_level_percent": {"Ta 5d": 53, "Ru 4d": 31, "Mn 3d": 8, "the rest": 9}, "states_at_the_fermi_level_per_eV_per_atom_of_its_element": {"Ta 5d": 0.7, "Mn 3d": 0.63, "Ru 4d": 0.48}}, "structure": {"cell": {"a": 4.44, "b": 6.252, "c": 13.436}, "sites": [["Ta", "4g", 0, 0.2385, 0], ["Ta", "8l", 0, 0.2564, 0.3383], ["Mn", "2b", 0, 0.5, 0.5], ["Ru", "2c", 0.5, 0.5, 0], ["Ru", "4i", 0, 0, 0.1763], ["Ru", "4j", 0.5, 0, 0.3348]], "relaxed_in": "r²SCAN", "starting_structure": "a calculated one from the Alexandria database"}, "ground_state": {"method": "r²SCAN", "program": "our DFT code", "energy_above_hull_meV_per_atom": 74, "magnetic_order": "antiferromagnetic"}, "notes_on_the_results": {"notes": ["Within 1.5 eV of the Fermi level the density of states, per eV and atom and averaged over about 0.1 eV, is highest (1.44) at +0.80 eV. Within 1.5 eV of the Fermi level it is lowest (0.27) at −0.85 eV."]}, "run_times": {"this_property": ["Our DFT code, r²SCAN single point with density of states (24 atoms, 144 k-points, 825-point k-mesh for the density of states, spin-polarised): 4.4 min on 16 vCPUs (Intel Xeon)."]}}